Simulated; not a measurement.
{"formula": "Tl5Br4Cl", "space_group": "Immm", "property": "electric field gradients and quadrupole couplings", "method": {"name": "r²SCAN+rVV10", "program": "dft", "known_error": "In our tests on 74 crystals, 83 quadrupole couplings of various elements lay typically 10% from the measured ones, and within 25% four times in five, though small ones can be far off."}, "notes": ["The gradients are for atoms at rest. Vzz is the tensor's principal value of largest size. A coupling is the size of eQVzz/h, for the isotope's tabulated quadrupole moment Q (Stone, IAEA, INDC(NDS)-0833, 2021). A site's number counts its element's sites in the structure's order.", "Spin–orbit coupling is left out, which can move the gradients at and beside Tl. In our tests it moved some heavy elements' by next to nothing, and Bi's in Bi₂Se₃ by over half.", "We haven't compared a gradient at Tl1, Tl2 and Tl3 with measurement, so the known error doesn't cover it.", "The remaining notes are on the crystal's structure and ground state.", "Without spin–orbit coupling, the gap in r²SCAN+rVV10 of a halide of Tl or Pb is typically about 10% too narrow.", "With spin–orbit coupling a gap in r²SCAN+rVV10 is usually too narrow, so it needn't be nearer the real one than the gap without."], "caution": "Some of these results are doubtful; see the notes after them.", "values": {"sites": {"Tl1": {"Vzz_1e21_V_per_m2": 5.3, "asymmetry": 0.05}, "Tl2": {"Vzz_1e21_V_per_m2": -0.99, "asymmetry": 0.56}, "Tl3": {"Vzz_1e21_V_per_m2": -1.23, "asymmetry": 0.86}, "Br1": {"Vzz_1e21_V_per_m2": 0.44, "asymmetry": 0.58, "isotope": "79Br", "quadrupole_coupling_size_MHz": 3.29, "highest_NQR_line_MHz": 1.74}, "Br2": {"Vzz_1e21_V_per_m2": -0.21, "asymmetry": 0.12, "isotope": "79Br", "quadrupole_coupling_size_MHz": 1.6, "highest_NQR_line_MHz": 0.8}, "Cl": {"Vzz_1e21_V_per_m2": -0.5, "asymmetry": 0.36, "Vzz_axis": "along c", "isotope": "35Cl", "quadrupole_coupling_size_MHz": 0.989, "highest_NQR_line_MHz": 0.505}}}, "structure": {"cell": {"a": 4.64, "b": 6.555, "c": 23.115}, "sites": [["Tl", "2a", 0, 0, 0], ["Tl", "4i", 0, 0, 0.2024], ["Tl", "4i", 0, 0, 0.4059], ["Br", "4j", 0.5, 0, 0.1009], ["Br", "4j", 0.5, 0, 0.3041], ["Cl", "2d", 0.5, 0, 0.5]], "relaxed_in": "r²SCAN+rVV10", "starting_structure": "a calculated one from the Alexandria database"}, "ground_state": {"method": "r²SCAN+rVV10", "program": "dft", "energy_above_hull_meV_per_atom": 36, "magnetic_order": "none"}, "notes_on_the_results": {"notes": ["By Löwdin's projections, Cl's p orbital along the axis of Vzz holds 1.82 electrons, and the two across it 1.81 each on average. These counts move charge from anions to cations, so they compare only between sites with like neighbours, and to about 0.03 electron. In our tests an imbalance of under 0.2 electron followed the gradient poorly.", "Where the asymmetry is near 1, Vzz's sign and axis say little."]}, "run_times": {"this_property": ["r²SCAN+rVV10 single point with electric field gradients (10 atoms, 120 k-points): 38 s on 4 vCPUs (Intel Xeon).", "r²SCAN+rVV10 single point (10 atoms, 120 k-points): 40 s on 4 vCPUs (Intel Xeon).", "Together these used 5.2 vCPU-minutes."]}}